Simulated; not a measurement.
{"reaction": "SiBr4 → SiBr3 + Br", "what": "Loss of Br from silicon tetrabromide as a radical, in the gas", "about": "Each species is calculated as one uncharged molecule in vacuum, in its lowest form found, whatever its form in a real solid, liquid or vapour. Molecules are chosen to fill series, and some have never been made.", "series": ["Loss of Br from MBr4 as a radical, in the gas", "Loss of X from SiX4 as a radical, in the gas", "Loss of Br from SiBrZ3 as a radical, in the gas", "Loss of Br from SiBrₙH₄₋ₙ as a radical, in the gas", "Loss of Br from SiBrₙ as a radical, in the gas"], "method": {"program": "The DFT code, in Gaussian basis sets, with all electrons and scalar relativity (X2C).", "structures": "Shapes, conformers and spins were searched with the learned potential OrbMol-v2. The lowest few of each spin were then relaxed in PBE0-D3(BJ), which also gave the harmonic vibrations. That used x2c-TZVPPall on C and H, and the energies' basis on other atoms.", "energies": "Single points on those structures, each with a search for lower electronic states, in x2c-TZVPPall (quadruple zeta from K on) with added diffuse functions, and with no counterpoise correction. Open shells are unrestricted, and so is a singlet where that lowers it. Each species has the spin that is lowest in ωB97M-V, which is the main method. ωB97M(2) is a double hybrid.", "CCSD(T)": "On restricted Hartree–Fock orbitals, in x2c-TZVPPall, plus MP2's change on going to x2c-QZVPPall with added diffuse functions. Hf to Hg instead have cc-pwCVTZ-PP and cc-pwCVQZ-PP, with core potentials. The valence is correlated, with any shells just under it, and the rest is frozen. It isn't extrapolated to a complete basis.", "thermal_terms": "An ideal gas at 1 bar, of rigid rotors with PBE0-D3(BJ)'s unscaled harmonic vibrations. The entropy of modes under about 100 cm⁻¹ is damped by Grimme's formula. Only one conformer counts, so entropies and free energies of floppy molecules are rough. All the methods share these terms, and the spin–orbit shift.", "charges_and_bond_orders": "Intrinsic charges and spin populations come from the DFT code's own form of intrinsic atomic orbitals, and bond orders are Wiberg–Mayer indices in similar orbitals.", "spin_orbit_coupling": "Only degenerate radicals' first-order lowering is counted, from their PBE0 orbitals, or for a free atom from the DFT code's built-in PBE atom."}, "check_against_measurements": "On 36 measured main-group bond enthalpies (nearly all to H, halogens or alkyls, and none of them to Ga or In), ωB97M-V is off by a mean of 10 kJ/mol (3.1%), and passes the marks that were set beforehand. Its changes between like molecules are 18% off, and 40 of the 40 clear ones have the right sign. The other methods' mean errors are PBE0-D3(BJ) 4.7% on 39, r²SCAN-D4 5.4% on 39, ωB97M(2) 3.3%, CCSD(T) 3.3% on 38. Cases that the two ωB97M functionals were probably fitted to don't count for those.", "check_of_the_search": "Of 139 random reactions that were searched again, with 2.5 times the effort and other random starts, 0 of 263 species and 2 of 32 saddles came out over 4 kJ/mol lower. The largest fall in a barrier was 41 kJ/mol (13%). The reaction enthalpies moved by a mean of 0.1 kJ/mol (0.04%). That leaves out 1 whose repeat hadn't ended.", "products_less_reactants": {"enthalpy_at_298_K_kJ_per_mol": {"ωB97M-V": 362.1, "PBE0-D3(BJ)": 355.2, "r²SCAN-D4": 351.8, "ωB97M(2)": 370.0, "CCSD(T)": 366.7}, "agreement": "The 5 values agree on its sign. They span 18 kJ/mol, or 5% of ωB97M-V's.", "its_parts_kJ_per_mol": {"ωB97M-V electronic energy": 379.9, "spin–orbit shift": -15.4, "PBE0-D3(BJ) zero-point energy": -4.0, "heating to 298 K": 1.6}, "PBE0-D3(BJ)_entropy_at_298_K_J_per_mol_K": 154, "ωB97M-V_Gibbs_energy_at_1_bar_kJ_per_mol": {"298 K": 316, "500 K": 284, "700 K": 253}, "D3(BJ)_dispersion's_part_of_PBE0's_value_kJ_per_mol": 9.2}, "the_broken_bond_in_PBE0-D3(BJ)": {"ligand": "Br", "distances_Å": {"Si–Br": 2.192}, "bond_order": 0.93, "relaxed_force_constant_N_per_m": 240, "ligand's_intrinsic_charge_e": -0.21, "ligand's_Bader_charge_e": -0.67, "electronic_energy_to_part_the_unrelaxed_fragments_kJ_per_mol": 373, "their_relaxation_afterwards_kJ_per_mol": {"the rest": -1, "the ligand": 0}}, "ceilings_on_the_rate": {"method": "A rough ceiling, as no path was searched: the equilibrium constant, times the rate at which the two products would rejoin if every collision of hard spheres 5 Å across did so, and at most kT/h. A barrier to rejoining, a change of spin or the need to line up makes the real rate lower, perhaps by powers of ten. It's the forward rate alone, in the high-pressure limit, so a small molecule at a reactor's pressure can be far slower, and a surface far faster. The rates aren't checked against measurements, and an error of 10 kJ/mol changes one 8-fold at 300 °C. The methods share their entropies, whose error can be tenfold too, and isn't in the spread.", "200 °C": {"log10_of_the_rate_per_s": {"ωB97M-V": -22.2, "PBE0-D3(BJ)": -21.4, "r²SCAN-D4": -21.0, "ωB97M(2)": -23.0, "CCSD(T)": -22.7}, "spread_across_methods_in_powers_of_ten": 2.0, "in_ωB97M-V": {"set_by": "the products' parting", "ΔH_kJ_per_mol": 362, "log10_of_the_prefactor_of_exp(−ΔH/RT)_per_s": 17.8}}, "300 °C": {"log10_of_the_rate_per_s": {"ωB97M-V": -15.2, "PBE0-D3(BJ)": -14.6, "r²SCAN-D4": -14.3, "ωB97M(2)": -15.9, "CCSD(T)": -15.6}, "spread_across_methods_in_powers_of_ten": 1.7, "in_ωB97M-V": {"set_by": "the products' parting", "ΔH_kJ_per_mol": 361, "log10_of_the_prefactor_of_exp(−ΔH/RT)_per_s": 17.7}}, "400 °C": {"log10_of_the_rate_per_s": {"ωB97M-V": -10.3, "PBE0-D3(BJ)": -9.8, "r²SCAN-D4": -9.5, "ωB97M(2)": -10.9, "CCSD(T)": -10.7}, "spread_across_methods_in_powers_of_ten": 1.4, "in_ωB97M-V": {"set_by": "the products' parting", "ΔH_kJ_per_mol": 361, "log10_of_the_prefactor_of_exp(−ΔH/RT)_per_s": 17.7}}}, "species": [{"species": "SiBr4", "name": "silicon tetrabromide", "formula": "Br4Si", "spin": "singlet", "starts_relaxed": {"by the learned potential": 16, "by DFT, until clearly higher": 3}, "in_PBE0-D3(BJ)": {"bonds_to_the_centre": [{"ligand": "Br", "count": 4, "distances_Å": {"Si–Br": 2.192}, "bond_order": 0.93, "relaxed_force_constant_N_per_m": 240, "ligand's_intrinsic_charge_e": -0.21}], "angles_degrees": {"Br–Si–Br": [109, 110]}, "centre's_charge_e": {"intrinsic": 0.84, "Bader": 2.66}, "dipole_moment_D": 0.0, "highest_filled_level_eV": -8.65, "orbital_gap_eV": 6.9, "zero_point_energy_kJ_per_mol": 13.7, "entropy_at_298_K_J_per_mol_K": 375, "strongest_harmonic_infrared_bands_[cm⁻¹,km/mol]": [[133, 3], [494, 386]], "atoms_Å": "Si 0.000 0.000 0.000; Br 0.519 -2.128 0.085; Br 0.071 0.687 -2.080; Br 1.431 1.149 1.199; Br -2.022 0.291 0.794"}}, {"species": "SiBr3", "name": "silicon tribromide", "formula": "Br3Si", "spin": "doublet", "⟨S²⟩_in_ωB97M-V": 0.753, "starts_relaxed": {"by the learned potential": 16, "by DFT, until clearly higher": 3}, "in_PBE0-D3(BJ)": {"bonds_to_the_centre": [{"ligand": "Br", "count": 3, "distances_Å": {"Si–Br": 2.213}, "bond_order": 1.01, "relaxed_force_constant_N_per_m": 217, "ligand's_intrinsic_charge_e": -0.2}], "angles_degrees": {"Br–Si–Br": [110]}, "centre's_charge_e": {"intrinsic": 0.61, "Bader": 1.94}, "centre's_intrinsic_spin_population": 0.67, "dipole_moment_D": 0.37, "highest_filled_level_eV": -6.87, "orbital_gap_eV": 3.21, "zero_point_energy_kJ_per_mol": 9.7, "entropy_at_298_K_J_per_mol_K": 354, "strongest_harmonic_infrared_bands_[cm⁻¹,km/mol]": [[341, 8], [467, 256]], "atoms_Å": "Si 0.000 0.000 0.000; Br 1.808 1.090 0.664; Br -1.095 1.198 -1.504; Br 0.572 -1.956 -0.863"}}, {"species": "Br", "name": "bromine atom", "formula": "Br", "smiles": "[Br]", "spin": "doublet", "⟨S²⟩_in_ωB97M-V": 0.752}], "run_times": ["search over shapes, conformers and spins, with the learned potential OrbMol-v2, 2 runs (4 to 5 atoms): 15 to 17 s each on 4 vCPUs (AMD EPYC).", "PBE0-D3(BJ) relaxations and vibrations, in the DFT code, 3 runs (1 to 5 atoms): 7 to 494 s each on 4 vCPUs (AMD EPYC, Intel Xeon).", "single points in four functionals, with PBE0's charges and bond orders, in the DFT code, 3 runs (1 to 5 atoms): 12 to 118 s each on 4 vCPUs (AMD EPYC, Intel Xeon).", "CCSD(T) in a triple-zeta basis, and MP2 in a quadruple-zeta one, in the DFT code (5 atoms): 52 s on 16 vCPUs (AMD EPYC).", "CCSD(T) in a triple-zeta basis, and MP2 in a quadruple-zeta one, in the DFT code (4 atoms): 130 s on 8 vCPUs (AMD EPYC).", "CCSD(T) in a triple-zeta basis, and MP2 in a quadruple-zeta one, in the DFT code (1 atoms): 4 s on 4 vCPUs (AMD EPYC).", "PBE0-D3(BJ) single points of the two unrelaxed fragments, in the DFT code (4 atoms): 11 s on 4 vCPUs (AMD EPYC)."]}